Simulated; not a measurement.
{"formula": "HfTi3N4", "space_group": "Pm-3m", "property": "a calculation that gave no result", "of": {"calculation": "a search for hops in a learned potential", "settings": {"ion": "N", "by": "interstitial"}}, "method": {"name": "a search for hops in a learned potential, for the crystal as relaxed in r²SCAN", "program": "UPET 0.3.1, and the DFT code"}, "caution": "The crystal's structure or ground state is in some doubt; see the notes after the results.", "structure": {"cell": {"a": 4.325}, "sites": [["Hf", "1a", 0, 0, 0], ["Ti", "3c", 0, 0.5, 0.5], ["N", "1b", 0.5, 0.5, 0.5], ["N", "3d", 0.5, 0, 0]], "relaxed_in": "r²SCAN", "starting_structure": "an ordered model of a disordered alloy, made by putting other elements into a structure from the Materials Project or the Crystallography Open Database and relaxing it with the learned potential PET-OMat"}, "ground_state": {"method": "r²SCAN", "program": "dft", "energy_above_hull_meV_per_atom": 37, "magnetic_order": "none"}, "notes_on_the_results": {"notes": ["No barrier is given for interstitial N, since the search in the learned potential failed to reach the saddle of a hop that may decide the barrier, and a second search, in PET-OMat, gave no sound path either. So DFT had no sound path to calculate. The search ran in the learned potential PET-MAD, in a supercell of 64 atoms that repeats every 8.6 Å, with the crystal's lattice held. The interstitial and its saddles were then relaxed again in a cell of 256 atoms (15.0 Å), whose energies are given. The interstitial can rest in several forms. Form A is at (0.39, 0.39, 0.50), with 4 Ti at 1.95 to 2.18 Å and 1 N at 1.36 Å. Form B, which is 0.09 eV higher, is at (0.11, 0.11, 0.50), with 2 Ti at 1.93 Å and 1 N at 1.38 Å. Energies are counted from the interstitial's lowest form. The interstitial's lowest hop is one from form B to form B, of 0.70 Å along ⟨110⟩, with its saddle at 1.15 eV. Of 17 candidate hops, 1 was followed to a saddle. Halfway along, and roughly relaxed by the potential in the smaller cell, 2 hops whose saddles weren't reached lie at 0.08 eV and 0.44 eV. The search broke down there, so that is no result. One of their bands had its highest image at 28.83 eV when given up, which is no result either. The search was then repeated with PET-OMat as the potential. As the potential relaxes them, without DFT, the hops that it followed to a saddle cross the crystal in all three directions at 1.52 eV, which is at best an upper limit. That figure doesn't count as a value. Halfway along, and roughly relaxed by the potential in the smaller cell, 2 hops whose saddles weren't reached lie at 0.25 eV and 0.51 eV. The search broke down there, so that is no result. One of their bands had its highest image at 7.23 eV when given up, which is no result either. Every barrier, place, length and energy here, but the perfect crystal's, comes from structures that the learned potential relaxed and DFT didn't. Fixed settings of the search for hops, unless a run says otherwise: BFGS relaxes the defect's forms to 0.015 eV/Å or for 150 steps, whichever comes first. A band starts with 5 to 9 images between its ends, and has springs of 1 eV/Å² and the improved tangent. FIRE moves it to 0.3 eV/Å or for 25 steps, and then, with its top image climbing and looser limits for the others, to 0.04 eV/Å or for 80 steps. A band that passes a resting place is split there. A top image that hasn't settled is then moved on its own, by BFGS. A hop is given up if its ends relax to other places, if over 0.12 eV/Å is left on its top image, or if an atom jumps over 2.2 Å between images. In a larger cell BFGS relaxes each form and saddle to 0.01 eV/Å or for 110 steps, with a saddle kept from moving along its band. Any band still running 120 minutes into the search is stopped, and so is any relaxation at 180 minutes. Within one search, any second potential only recalculates the energies, with no atom moved, and its figures aren't given here.", "The remaining notes are on the crystal's structure and ground state.", "Another structure of this formula, one from Alexandria in space group Cmmm, lies 6 meV per atom below the crystal."]}, "run_times": {"this_calculation": ["The learned potential PET-MAD, relaxations and nudged elastic bands for an interstitial's hops (65 atoms, at least 1 path, minima and saddles relaxed again with 257 atoms): 27 min on 16 vCPUs (Intel Xeon).", "The learned potential PET-OMat, relaxations and nudged elastic bands for an interstitial's hops (65 atoms, at least 4 paths, minima and saddles relaxed again with 257 atoms): 34 min on 16 vCPUs (AMD EPYC).", "Together these used 16 vCPU-hours."]}}